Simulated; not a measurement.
{"material": "monolayer WSSe (Se side down) on Ag(110)", "family": "contacts to monolayer semiconductors", "design": {"channel": "Se-down-WSSe", "contact": "Ag", "face": "(110)"}, "system": "monolayer WSSe (Se side down) on Ag(110)", "channel": "WSSe (Se side down)", "contact": "Ag", "contact_structure": "fcc", "contact_face": "(110)", "method": "One unstrained sheet on a slab of the contact, relaxed in r²SCAN+rVV10 by our DFT code, with 0.1 eV of Gaussian smearing, from a structure that the learned potential PET-MAD had chosen and relaxed. The Fermi level and the electrostatic potential are from r²SCAN+rVV10 single points in our DFT code. The work of separation is from r²SCAN+rVV10 single points on the whole and its two parts, in our DFT code. The free sheet's HSE06 band edges, from our DFT code, with corrections for spin–orbit coupling and the k-mesh from r²SCAN+rVV10 in VASP 6.6.1 (our patched build), are placed by the electrostatic potential at the sheet's innermost atoms. The values are the cells' weighted mean. The sheet can shift the work function even of this contact's underside, so that is taken from a single point on each bare slab, with the contact's atoms left in place, in r²SCAN+rVV10 in our DFT code. The change in the vacuum level is counted from that bare underside too, so it includes any change that the sheet makes by moving the contact's top atoms.", "check_against_measurements": {"summary": "Against published spectra of 18 monolayers on clean conductors (such as those of Bruix et al.), hole barriers were 0.20 eV off (root mean square, and 0.64 at worst), and the change from one channel to another 0.13 eV off, while three monolayer transistors' electron barriers (Xing et al. and Liu et al.) were 0.16 to 0.63 eV under the calculated ones. The change from one contact to another is much less sure: in those spectra it was 0.23 eV off, no better than predicting no change (0.20), and in devices, mostly of thicker flakes that were calculated as one sheet, it was 0.34 eV off against 0.42, a gain that rests on one laboratory's series, with only 5 of 14 large calculated changes measured at half their size or more. One more measured contact gave no result, as its relaxation didn't settle. A later comparison, with one spectrum each of MoSSe, WSSe, PtTe₂, phosphorene, arsenene and PbI₂ (such as that of Sakano et al.), was worse: their hole barriers were 0.38 eV off (0.73 for phosphorene), and a change of channel 0.41 eV, against 0.73 for predicting none. Beyond those, only the dichalcogenides of Mo and W, PtSe₂, InSe and GaSe were compared. The other properties, the metallic compounds and most of the other contacts weren't.", "properties": {"electron barrier": {"bar": "missed, with an error of 0.23 eV in a change of contact in spectra, against 0.20 for predicting no change, though it met the bar in devices and, over all the spectra, for a change of channel", "least_change_taken_as_resolved": "0.45 eV"}, "hole barrier": {"bar": "missed, with an error of 0.23 eV in a change of contact in spectra, against 0.20 for predicting no change, though it met the bar in devices and, over all the spectra, for a change of channel", "least_change_taken_as_resolved": "0.45 eV"}}, "failed": {"a barrier's change between two contacts, against spectra": "an error in a change of 0.23 eV, against a bar of 0.40 and 0.20 for predicting no change, though it beat that against devices"}}, "limits": "This is an ideal, clean and static contact to an undoped sheet, unlike a metal that is evaporated straight onto one. The free sheet's edges are moved rigidly, which leaves out the contact's screening of the gap and the mixing of their states. Barriers read from transistors can be far lower. Only pure Fe, Co and Ni have spin, and no charge density wave is looked for, though a contact's free top layer can relax into one. A thin slab's work function and the change in its vacuum level swing with its thickness, and the sheet can settle differently on each slab. Here the two slabs' changes are 0.32 eV apart (7.6% of the work function).", "notes": ["its edges are moved with the potential at its middle, so once carriers enter a band that lies on one side, the barriers can be off by about 0.3 eV"], "caution": "Some of these results are doubtful; see the notes after them.", "definitions": "The electron barrier is the sheet's conduction edge less the Fermi level, and the hole barrier the Fermi level less its valence edge. The spacing is between the two facing planes of atoms. The work of separation parts the two without letting either relax.", "free_sheet": {"structure": "Janus 2H", "lattice_A": [3.233, 3.233], "ionisation_energy_eV": 5.216, "electron_affinity_eV": 3.286}, "values": {"electron_barrier_eV": 0.612, "hole_barrier_eV": 1.318, "work_function_of_slab_underside_eV": 4.198, "vacuum_level_change_on_adding_sheet_eV": 0.429, "rigid_work_of_separation_J_per_m2": 0.668, "spacing_between_outer_planes_A": 2.664}, "cells": [{"contact_thickness": "6 planes", "contact_strains": [-0.0086, -0.0287], "area_A2": 45.26, "weight": 0.5, "values": {"electron_barrier_eV": 0.529, "hole_barrier_eV": 1.401, "work_function_of_slab_underside_eV": 4.27, "vacuum_level_change_on_adding_sheet_eV": 0.27, "rigid_work_of_separation_J_per_m2": 0.64, "spacing_between_outer_planes_A": 2.653}, "largest_force_eV_per_A": 0.011, "structure_from_learned_potential": {"cell_A": [[0.0, 5.6, 0.0], [-8.082, -2.8, 0.0], [0.0, 0.0, 27.169]], "symbols": ["W", "S", "Se", "W", "S", "Se", "W", "S", "Se", "W", "S", "Se", "W", "S", "Se", "Ag", "Ag", "Ag", "Ag", "Ag", "Ag", "Ag", "Ag", "Ag", "Ag", "Ag", "Ag", "Ag", "Ag", "Ag", "Ag", "Ag", "Ag", "Ag", "Ag", "Ag", "Ag", "Ag", "Ag"], "positions_A": [[-9.623, 3.825, 18.626], [-9.621, 5.686, 20.167], [-9.614, 5.684, 16.925], [-6.385, 3.826, 18.628], [-6.385, 5.687, 20.169], [-6.388, 5.685, 16.924], [-8.003, 6.613, 18.634], [-8.004, 8.488, 20.162], [-8.001, 8.481, 16.955], [-3.15, 3.819, 18.627], [-3.155, 5.686, 20.163], [-3.153, 5.683, 16.937], [-4.773, 6.617, 18.629], [-4.768, 8.486, 20.162], [-4.77, 8.482, 16.943], [-0.004, -0.004, 14.296], [-4.043, -0.006, 14.316], [-0.004, 2.796, 14.348], [-4.042, 2.793, 14.307], [-6.067, 1.394, 12.909], [-2.017, 4.194, 12.907], [-6.065, -1.397, 12.908], [-2.019, 1.401, 12.905], [-4.041, 0.0, 11.407], [-8.082, 0.0, 11.407], [-4.041, 2.8, 11.407], [-8.082, -2.8, 11.407], [-2.021, 4.2, 9.916], [-6.062, -1.4, 9.916], [-2.021, 1.4, 9.916], [-6.062, 1.4, 9.916], [0.0, 2.8, 8.388], [-4.041, 2.8, 8.388], [0.0, 0.0, 8.388], [-4.041, 0.0, 8.388], [-6.062, -1.4, 7.0], [-2.021, 1.4, 7.0], [-6.062, 1.4, 7.0], [-2.021, 4.2, 7.0]]}, "structure_after_dft": {"cell_A": [[0.0, 5.6, 0.0], [-8.082, -2.8, 0.0], [0.0, 0.0, 27.169]], "symbols": ["W", "S", "Se", "W", "S", "Se", "W", "S", "Se", "W", "S", "Se", "W", "S", "Se", "Ag", "Ag", "Ag", "Ag", "Ag", "Ag", "Ag", "Ag", "Ag", "Ag", "Ag", "Ag", "Ag", "Ag", "Ag", "Ag", "Ag", "Ag", "Ag", "Ag", "Ag", "Ag", "Ag", "Ag"], "positions_A": [[-9.62, 3.833, 18.623], [-9.616, 5.689, 20.162], [-9.608, 5.691, 16.91], [-6.378, 3.835, 18.623], [-6.381, 5.689, 20.163], [-6.386, 5.692, 16.908], [-7.998, 6.612, 18.631], [-7.998, 8.494, 20.148], [-7.998, 8.485, 16.934], [-3.142, 3.822, 18.628], [-3.148, 5.692, 20.154], [-3.155, 5.687, 16.921], [-4.772, 6.619, 18.628], [-4.766, 8.492, 20.152], [-4.759, 8.487, 16.925], [0.002, -0.004, 14.25], [-4.029, -0.004, 14.268], [-0.001, 2.792, 14.287], [-4.054, 2.795, 14.263], [-6.064, 1.392, 12.887], [-2.018, 4.194, 12.886], [-6.062, -1.395, 12.881], [-2.022, 1.403, 12.882], [-4.041, 0.0, 11.395], [-8.082, 0.0, 11.395], [-4.041, 2.8, 11.395], [-8.082, -2.8, 11.395], [-2.021, 4.2, 9.938], [-6.062, -1.4, 9.938], [-2.021, 1.4, 9.938], [-6.062, 1.4, 9.938], [0.0, 2.8, 8.43], [-4.041, 2.8, 8.43], [0.0, 0.0, 8.43], [-4.041, 0.0, 8.43], [-6.062, -1.4, 7.069], [-2.021, 1.4, 7.069], [-6.062, 1.4, 7.069], [-2.021, 4.2, 7.069]]}}, {"contact_thickness": "7 planes", "contact_strains": [-0.0086, -0.0287], "area_A2": 45.26, "weight": 0.5, "values": {"electron_barrier_eV": 0.695, "hole_barrier_eV": 1.235, "work_function_of_slab_underside_eV": 4.126, "vacuum_level_change_on_adding_sheet_eV": 0.589, "rigid_work_of_separation_J_per_m2": 0.697, "spacing_between_outer_planes_A": 2.675}, "largest_force_eV_per_A": 0.005, "structure_from_learned_potential": {"cell_A": [[0.0, 5.6, 0.0], [-8.082, -2.8, 0.0], [0.0, 0.0, 28.654]], "symbols": ["W", "S", "Se", "W", "S", "Se", "W", "S", "Se", "W", "S", "Se", "W", "S", "Se", "Ag", "Ag", "Ag", "Ag", "Ag", "Ag", "Ag", "Ag", "Ag", "Ag", "Ag", "Ag", "Ag", "Ag", "Ag", "Ag", "Ag", "Ag", "Ag", "Ag", "Ag", "Ag", "Ag", "Ag", "Ag", "Ag", "Ag", "Ag"], "positions_A": [[-9.622, 3.826, 20.111], [-9.621, 5.687, 21.652], [-9.614, 5.686, 18.41], [-6.384, 3.828, 20.113], [-6.385, 5.688, 21.654], [-6.388, 5.686, 18.409], [-8.002, 6.614, 20.12], [-8.004, 8.489, 21.647], [-8.001, 8.482, 18.44], [-3.15, 3.82, 20.112], [-3.154, 5.687, 21.648], [-3.152, 5.684, 18.422], [-4.772, 6.618, 20.114], [-4.768, 8.488, 21.648], [-4.77, 8.484, 18.428], [-0.004, -0.003, 15.782], [-4.043, -0.006, 15.804], [-0.004, 2.797, 15.835], [-4.042, 2.794, 15.794], [-6.067, 1.394, 14.396], [-2.018, 4.195, 14.393], [-6.065, -1.397, 14.394], [-2.02, 1.401, 14.391], [-4.041, 0.0, 12.9], [-8.082, 0.0, 12.9], [-4.041, 2.8, 12.9], [-8.082, -2.8, 12.9], [-2.021, 4.2, 11.395], [-6.062, -1.4, 11.395], [-2.021, 1.4, 11.395], [-6.062, 1.4, 11.395], [0.0, 2.8, 9.922], [-4.041, 2.8, 9.922], [0.0, 0.0, 9.922], [-4.041, 0.0, 9.922], [-6.062, -1.4, 8.381], [-2.021, 1.4, 8.381], [-6.062, 1.4, 8.381], [-2.021, 4.2, 8.381], [-4.041, 2.8, 7.0], [-8.082, -2.8, 7.0], [-4.041, 0.0, 7.0], [-8.082, 0.0, 7.0]]}, "structure_after_dft": {"cell_A": [[0.0, 5.6, 0.0], [-8.082, -2.8, 0.0], [0.0, 0.0, 28.654]], "symbols": ["W", "S", "Se", "W", "S", "Se", "W", "S", "Se", "W", "S", "Se", "W", "S", "Se", "Ag", "Ag", "Ag", "Ag", "Ag", "Ag", "Ag", "Ag", "Ag", "Ag", "Ag", "Ag", "Ag", "Ag", "Ag", "Ag", "Ag", "Ag", "Ag", "Ag", "Ag", "Ag", "Ag", "Ag", "Ag", "Ag", "Ag", "Ag"], "positions_A": [[-9.62, 3.836, 20.143], [-9.616, 5.692, 21.681], [-9.608, 5.694, 18.429], [-6.378, 3.838, 20.143], [-6.381, 5.692, 21.683], [-6.386, 5.695, 18.428], [-7.997, 6.615, 20.149], [-7.999, 8.497, 21.667], [-7.999, 8.489, 18.453], [-3.141, 3.825, 20.145], [-3.149, 5.694, 21.673], [-3.155, 5.691, 18.439], [-4.772, 6.622, 20.146], [-4.765, 8.495, 21.671], [-4.759, 8.49, 18.443], [0.002, -0.004, 15.75], [-4.027, -0.006, 15.765], [-0.002, 2.792, 15.779], [-4.054, 2.795, 15.761], [-6.064, 1.392, 14.366], [-2.018, 4.193, 14.365], [-6.061, -1.396, 14.361], [-2.022, 1.402, 14.361], [-4.041, 0.0, 12.875], [-8.082, 0.0, 12.875], [-4.041, 2.8, 12.875], [-8.082, -2.8, 12.875], [-2.021, 4.2, 11.382], [-6.062, -1.4, 11.382], [-2.021, 1.4, 11.382], [-6.062, 1.4, 11.382], [0.0, 2.8, 9.921], [-4.041, 2.8, 9.921], [0.0, 0.0, 9.921], [-4.041, 0.0, 9.921], [-6.062, -1.4, 8.396], [-2.021, 1.4, 8.396], [-6.062, 1.4, 8.396], [-2.021, 4.2, 8.396], [-4.041, 2.8, 7.026], [-8.082, -2.8, 7.026], [-4.041, 0.0, 7.026], [-8.082, 0.0, 7.026]]}}], "notes_on_the_results": {"notes": ["the sheet is polar, so its ionisation energy and affinity are those of the side that faces the contact; on the free sheet's far side the vacuum level differs from that side's by +0.71 eV, in r²SCAN+rVV10", "some of the sheet's atoms lie about a bond's length from the contact's, so mixed states may lie in its gap"]}, "run_times": ["starting structure from the learned potential PET-MAD, 2 runs (39 to 43 atoms): 25 to 29 s each on 16 vCPUs (AMD EPYC).", "r²SCAN+rVV10 relaxation in our DFT code, 2 runs (39 to 43 atoms): 132 to 229 s each on 16 vCPUs (AMD EPYC, Intel Xeon).", "r²SCAN+rVV10 single point in our DFT code, 2 runs (39 to 43 atoms): 115 to 135 s each on 16 vCPUs (AMD EPYC).", "r²SCAN+rVV10 single points on the whole and its two parts in our DFT code, 2 runs (39 to 43 atoms): 108 to 214 s each on 16 vCPUs (AMD EPYC, Intel Xeon).", "single point in r²SCAN+rVV10, in our DFT code, 2 runs (24 to 28 atoms): 44 to 57 s each on 8 vCPUs (AMD EPYC)."]}